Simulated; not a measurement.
{"formula": "Sc6Zr2O", "space_group": "C2/m", "property": "electron–phonon coupling and superconductivity", "method": {"name": "An attempt at harmonic phonons and their coupling to the electrons by linear response in r²SCAN, without spin–orbit coupling, and then at the isotropic Eliashberg equations, with an assumed μ* of 0.13, the conventional value (arXiv:cond-mat/9604124), which we take at the phonons' root mean square energy", "program": "dft", "known_error": "In our tests on 39 superconductors it gave 0.3 to 5.5 times the measured transition temperature, and typically 1.3 times, on 20 its λ was typically 1.5 times the value inferred from experiment, and a few metals that hardly superconduct, or don't, got transitions of up to 12 K."}, "notes": ["Spin fluctuations are left out, and if they are strong here they would lower the transition, or remove it."], "caution": "Some of these results are doubtful; see the notes after them.", "values": {"electron_phonon_coupling_lambda": null, "superconducting_temperature_K": null}, "structure": {"cell": {"a": 11.775, "b": 3.207, "c": 10.168, "beta": 90.94}, "sites": [["Sc", "4i", 0.1676, 0, 0.1257], ["Sc", "4i", 0.4378, 0, 0.6221], ["Sc", "4i", 0.4341, 0, 0.1256], ["Zr", "4i", 0.1765, 0, 0.6227], ["O", "2a", 0, 0, 0]], "relaxed_in": "r²SCAN", "starting_structure": "a calculated one from the Alexandria database"}, "ground_state": {"method": "r²SCAN", "program": "dft", "energy_above_hull_meV_per_atom": 59, "magnetic_order": "antiferromagnetic"}, "notes_on_the_results": {"notes": ["No value is given. The ground state has moments, which a run in PBEsol didn't keep, and this calculation is of the crystal without them.", "The run's numbers follow all the same. They may be far off.", "The DFT code relaxed the crystal again in r²SCAN, where its volume is 0.5% larger, its cell's proportions change by 6% and its atoms move by up to 0.26 Å. Linear response gave its harmonic phonons and their coupling to the electrons, on a mesh that stands for a supercell 12 Å wide. The electrons' smearing of 0.4 eV, with which the phonons were calculated, can hide a weak charge-density wave. For the sums over the Fermi surface, the phonons and their coupling were interpolated onto a much denser mesh.", "Coupling: λ = 0.59, with 1.13 states per eV per atom at r²SCAN's Fermi level. The phonons that couple have a logarithmic mean of 13.5 meV and a root mean square of 17.1 meV, so λ⟨ω²⟩ = 173 meV². That product goes inversely as the mass of the atoms that move, so it weighs light atoms most, and compares the strength of scattering only between crystals of like masses. The highest phonon is 54.6 meV.", "Phonons under 12.7 meV give half of λ. By wavevector, the 37% of the zone that couples most strongly gives half. The three lowest of the 27 branches give 43%. By the atoms that move, Sc gives 0.30, Zr gives 0.28 and O gives 0.01.", "Transition: the isotropic Eliashberg equations give 2.2 K with an assumed repulsion of μ* = 0.13 at the phonons' root mean square energy, 3.2 K with 0.10 and 1.3 K with 0.16. McMillan's formula gives 2.4 K, and Allen and Dynes's 2.5 K.", "The anisotropic equations, which let the gap vary over the Fermi surface as it can in a clean crystal, and follow the density of states away from the Fermi level, give 2.7 K. At a quarter of that temperature, the middle 90% of the states at the Fermi level have gaps of 0.23 to 0.54 meV, a spread of 83% of their mean.", "The coupling makes the electrons 1 + λ = 1.59 times as heavy, and with that their heat capacity over the temperature is γ = 38.31 mJ/(mol K²) per formula unit. The bands alone give a plasma energy of E = 2.4 eV and a Fermi speed of v = 0.20 × 10⁶ m/s, in the mean over directions. Without defects, the London penetration depth is then ħc√(1 + λ)/E = 104 nm. Mitrović's fit gives a superconducting gap of Δ = 0.33 meV for the isotropic transition, and so a coherence length of ħv/(πΔ(1 + λ)) = 81 nm.", "With an eighth of the points on the mesh for the Fermi surface, λ comes out within 1%, and the transition within 0.1 K. The density of states on the mesh for the Fermi surface is 8% below the converged one, so λ is probably about as much too low. The figure that is given for the states at the Fermi level is the converged one, and not the mesh's. There were 2 runs, in which the phonons' mesh, the k-points and the Fermi surface's mesh stood for supercells of the following widths. At 12, 35 and 94 Å, the Fermi surface wasn't well resolved, and λ was 0.59. The run at 12, 35 and 141 Å gave this result. The phonons' own mesh wasn't refined. At q = (0, 0, 0.5), q = (0.5, 0.5, 0), q = (0.5, 0.5, −0.5) and q = (1, 0, 0) in the reciprocal axes of the cell that is given, where a distortion would double the primitive cell, the phonons are merely interpolated, so an instability there could be missed.", "The remaining notes are on the crystal's structure and ground state.", "DFT often gives a metal weak moments that the real one lacks, so this one's may not be real."]}, "run_times": {"this_property": ["r²SCAN single point, 2 runs (9 atoms): 9 s (60 k-points) and 49 s (540 k-points) on 4 vCPUs (Intel Xeon Platinum 8488C).", "r²SCAN relaxation (9 atoms, 192 k-points, 10 steps): 64 s on 4 vCPUs (Intel Xeon 6975P-C).", "r²SCAN DFPT electron–phonon coupling with its ground state, Boltzmann resistivity and Eliashberg equations, 2 runs (9 atoms, 270 k-points, 10-point q-mesh): 83 min (5,120-point fine k- and q-mesh) and 2.3 h (17,280-point fine k- and q-mesh) on 60 vCPUs.", "Together these used 220 vCPU-hours."]}}